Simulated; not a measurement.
{"fragment": "CHCHC", "formula": "C3H2", "face": "Ru(10-15)", "about": "Part of a network of reactions for the thermal atomic layer deposition of Ru on itself. The slab was cut from the crystal at rev-vdW-DF2's lattice (a = 2.711, c = 4.276 Å), and is 7.2 Å thick, with its lowest 50% of atoms held. It has narrow (0001) terraces, between steps of both close-packed sorts. In rev-vdW-DF2's tests of this slab with Cl, CO and an adatom, a finer k-mesh than the energies' moved an energy of adsorption by up to 0.01 eV (0.6%), a wider cell (where the site was the same) by 0.01 eV (0.6%), and more held layers by 0.13 eV (7.0%), where the percentages are of those energies' mean size.", "method": "Plane-wave PAW DFT. rev-vdW-DF2 made the structures and vibrations, from starts that learned potentials proposed, and r²SCAN+rVV10, optB88-vdW and RPBE are single points on those structures. optB88-vdW is close kin to rev-vdW-DF2, so their agreement shows little, and RPBE has no dispersion, so it binds large fragments too weakly. A star marks what is adsorbed. Each fragment is alone in its cell on a clean face, where a film that grows is crowded and rough. Energies are electronic, with no zero-point energy unless they say so. The slab is Ru80, with its lowest 40 atoms held, in a cell of 1.35 nm² by 22.5 Å, with a dipole correction. Its k-mesh is 2×2 shifted for structures and 3×3 for energies, which are extrapolated from a Gaussian smearing of 0.2 eV. Each energy had a search for lower electronic states. rev-vdW-DF2's also tested for a magnet, and the other methods have spin only where it found one. Free molecules and solids were relaxed in rev-vdW-DF2 too, in cells and meshes of their own, and each method has one cutoff for them and the slab. Atoms count as bonded within 1.22 times the sum of their covalent radii plus 0.1 Å, and hollows of different stacking aren't told apart. Wavenumbers are with the slab held still, so by the reduced mass the stretch of a bond to one of its atoms is too low, by up to about half where that atom is much the lighter.", "search": "The learned potential PET-MAD relaxed 112 starts, which were made by docking it at random sites. It then tried 64 changes to the lowest. Another learned potential relaxed 144 more starts. DFT relaxed 3 of the proposed structures.", "known_errors": ["Against 9 binding energies of H, O and small molecules on Ru, Rh and Ir, derived from measurements, the mean absolute error was 0.33 eV (29% of the mean size) in rev-vdW-DF2, 0.49 (43%) in r²SCAN+rVV10, 0.33 (29%) in optB88-vdW and 0.29 (25%) in RPBE. In rev-vdW-DF2, all of them were too strong. RPBE's error is mostly that of NH₃ and two alkanes, which it binds too weakly or not at all. In rev-vdW-DF2, 7 differences between them of over 0.2 eV (0.61 on average) were 25% off, and 100% had the right sign. So rev-vdW-DF2 missed our pass mark (0.2 eV and 25%, with differences under 50% off and 85% right in sign). Trends between faces are barely tested. No measured case had a halogen, a precursor or a large ligand, or was on Mo or a compound.", "A random 75 early fragments were searched again, about three times as hard and from another seed. In rev-vdW-DF2 that found a state over 0.1 eV lower (3% of a mean formation energy) in 6 of them, by at most 0.8 eV. The larger ones among them had had about 50 to 65 starts on PET-MAD, where later ones have 112."], "formation_energy_eV": {"reaction": "3 CH4(g) → CHCHC* + 5 H2(g)", "rev-vdW-DF2": 2.07, "r²SCAN+rVV10": 2.31, "optB88-vdW": 2.18, "RPBE": 3.2, "range": "1.13 eV, 46% of their mean size (0.24 eV without RPBE)", "signs": "agree"}, "in_rev-vdW-DF2": {"bonded": "C to 3 Ru; C to 1 Ru; C to 2 Ru", "bonds_to_the_slab_Å": {"C1–Ru(s)": [1.99, 2.04, 2.05], "C2–Ru(s)": [2.49], "C4–Ru(s)": [2.03, 2.2]}, "own_bonds_Å": {"C1–C2": 1.44, "C2–H3": 1.1, "C2–C4": 1.42, "C4–H5": 1.1}, "bader_charge_e": -0.8, "bader_charges_e": {"C1": -0.5, "C2": -0.07, "H3": 0.05, "C4": -0.34, "H5": 0.05}, "work_function_eV": {"clean": 4.87, "with_it": 4.73}, "d_band_centre_of_the_bonded_atoms_when_clean_eV": -1.45, "largest_move_of_a_slab_atom_Å": 0.14, "wavenumbers_cm-1": "215 271 298 366 456 492 637 702 845 1001 1145 1189 1317 2984 3003", "poses_and_their_eV_above_it_on_the_structures_mesh": [["C to 3 Ru; C to 1 Ru; C to 2 Ru", 0.0], ["C to 3 Ru; C to 1 Ru; C to 2 Ru", 0.28]], "structure_Å": "C1 0.00 0.00 -0.03; C2 0.80 -0.32 1.12; H3 0.39 -1.02 1.86; C4 1.99 0.41 1.37; H5 2.41 0.38 2.38; Ru(s) 0.58 -1.33 -1.49; Ru(s) 0.29 1.45 -1.44; Ru(s) -1.88 -0.18 -0.65; Ru(s) 2.88 -1.00 -0.07; Ru(s) 2.65 1.65 -0.10"}, "run_times": ["a search for a fragment's poses with the learned potential PET-MAD (85 atoms): 429 s on 16 vCPUs (AMD EPYC).", "relaxations with a learned potential, and not DFT (85 atoms): 15 s on one shared H100.", "rev-vdW-DF2 relaxation of a slab, 4 runs (80 to 85 atoms): 45 to 456 s each on 16 vCPUs (AMD EPYC, Intel Xeon).", "rev-vdW-DF2 single point on a slab, with a search for lower electronic states, 3 runs (80 to 85 atoms): 29 to 557 s each on 16 vCPUs (AMD EPYC, Intel Xeon).", "r²SCAN+rVV10 single point on a slab, with a search for lower electronic states, 2 runs (80 to 85 atoms): 156 to 218 s each on 16 vCPUs (AMD EPYC).", "optB88-vdW single point on a slab, with a search for lower electronic states, 2 runs (80 to 85 atoms): 54 to 60 s each on 16 vCPUs (AMD EPYC).", "RPBE single point on a slab, with a search for lower electronic states, 2 runs (80 to 85 atoms): 37 to 151 s each on 16 vCPUs (AMD EPYC, Intel Xeon).", "rev-vdW-DF2 force constants of an adsorbate by finite differences in the DFT code (85 atoms): 543 s on 16 vCPUs (AMD EPYC)."]}